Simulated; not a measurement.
{"fragment": "H", "formula": "H", "covered_by": "Br*, 12 in the cell, or 8.8 a nm²", "face": "C54-TiSi₂(111)", "about": "Part of a network of reactions for the thermal atomic layer deposition of TiSi2 on itself. The slab was cut from the crystal at rev-vdW-DF2's lattice (a = 4.805, b = 8.267, c = 8.541 Å), and is 6.9 Å thick, with its lowest 42% of atoms held and Si outermost. In rev-vdW-DF2 it had the lowest surface energy of 26 endings of 9 low-index faces that aren't polar, each in its smallest cell, at chemical potentials midway between those of the film's equilibria with its two neighbouring solids. In rev-vdW-DF2's tests of this slab with Cl, CO and an adatom, a finer k-mesh than the energies' moved an energy of adsorption by up to 0.01 eV (1.1%), a wider cell (where the site was the same) by 0.006 eV (0.5%), and more held layers by 0.04 eV (3.5%), where the percentages are of those energies' mean size. The film is taken to be this form of the crystal, though it may grow in another, or be amorphous.", "method": "Plane-wave PAW DFT in our DFT code. rev-vdW-DF2 made the structures and vibrations, from starts that learned potentials proposed, and r²SCAN+rVV10, optB88-vdW and RPBE are single points on those structures. optB88-vdW is close kin to rev-vdW-DF2, so their agreement shows little. RPBE has no dispersion, so it binds large fragments too weakly, to the slab and to each other. A star marks what is adsorbed. Energies are electronic, with no zero-point energy unless they say so. PET-MAD ran with D3 dispersion. The slab is Ti24Si48, with its lowest 30 atoms held, in a cell of 1.36 nm² by 22.5 Å, with a dipole correction. Its k-mesh is 2×2 shifted for structures and 3×3 for energies, which are extrapolated from a Gaussian smearing of 0.2 eV. Each energy had a search for lower electronic states. rev-vdW-DF2's also tested for a magnet, and the other methods have spin only where it found one. In a bond or a structure the slab's atoms are marked (s) and the layer's (l), and z is from the slab's highest atom under the layer alone. Atoms count as bonded within 1.22 times the sum of their covalent radii plus 0.1 Å, and hollows of different stacking aren't told apart. Wavenumbers are with the slab held still, so by the reduced mass the stretch of a bond to one of its atoms is too low, by up to about half where that atom is much the lighter. The layer is held still too, so the stretch of a heavy atom's bond to one of its light atoms can be several times too low. The layer's copies are spectators, and whatever the equation names is added to them. Every structure has that same count, which stay whole on the slab but are arranged anew, and its energy is taken against the layer alone, as its own search arranged it, which needn't be the lowest way. What is added can squeeze the spectators into the rest of a small cell, which can cost more than on a wide face at this coverage. Only a metal atom that is added, bare or in a complex, may bond to spectators, and not if one of its ligands is their like. Any other bond to one counts as another species, and so as another step. Whether such a layer would form, or last at a process's temperature, isn't tested here.", "the_layer_alone_in_rev-vdW-DF2": {"copies_by_their_bonds": {"Br to 1 Si and 1 Ti": 5, "Br to 1 Si": 4, "Br to 1 Si and 2 Ti": 2, "Br to 2 Si and 1 Ti": 1}, "it_rebuilds_the_face": "It moves atoms of the slab by up to about 1.8 Å."}, "known_errors": ["Against 9 binding energies of H, O and small molecules on Ru, Rh and Ir, derived from measurements, the mean absolute error was 0.33 eV (29% of the mean size) in rev-vdW-DF2, 0.49 (43%) in r²SCAN+rVV10, 0.33 (29%) in optB88-vdW and 0.29 (25%) in RPBE. In rev-vdW-DF2, all of them were too strong. RPBE's error is mostly that of NH₃ and two alkanes, which it binds too weakly or not at all. In rev-vdW-DF2, 7 differences between them of over 0.2 eV (0.61 on average) were 25% off, and 100% had the right sign. So rev-vdW-DF2 missed our pass mark (0.2 eV and 25%, with differences under 50% off and 85% right in sign). Trends between faces are barely tested. No measured case had a halogen, a precursor or a large ligand, or was on Mo or a compound.", "That check is of clean faces. Among spectators only two values were checked, water's binding among O on Ru and CO's barrier to burning among O on Rh (with 0.44 of a layer, against the measured 0.5), and the mean absolute error was 0.18 eV (20% of the mean size) in rev-vdW-DF2, 0.33 (37%) in r²SCAN+rVV10, 0.18 (21%) in optB88-vdW and 0.27 (30%) in RPBE. These are too few for a pass.", "A lower arrangement may exist. A fragment that is no step's reactant has seldom had such a start.", "Of 161 random states and tops on covered faces, a search twice as long from another seed found one lower by over 0.1 eV for 29 (18%), by 1.12 eV at most, and only a higher one for 25. It found one for 1 of the 2 that had none.", "In 14 random cases with no spin in the narrower cells, VASP's r²SCAN+rVV10 gave the saddles' heights over their two ends within 0.008 eV of this program's on average (1.0% of their mean size), and 0.04 eV at worst."], "search": "The learned potential PET-MAD relaxed 68 starts, and then 32 changes to the lowest. Some were set aside, as a spectator rose out of contact with the slab (11 starts); one of the slab's atoms left its site (4 starts); it bonded to a spectator (1 start). Another learned potential relaxed the lowest again. DFT relaxed 5 of the proposed structures.", "reaction": "0.5 H2(g) → H*", "its_energy_eV": {"covered": {"rev-vdW-DF2": -0.39, "r²SCAN+rVV10": -0.38, "optB88-vdW": -0.34, "RPBE": -0.21, "range": "0.18 eV, 55% of their mean size (0.05 eV without RPBE)", "signs": "agree"}, "clean": {"rev-vdW-DF2": -0.26, "r²SCAN+rVV10": -0.31, "optB88-vdW": -0.25, "RPBE": -0.13}}, "rise_from_the_clean_face_eV": {"rev-vdW-DF2": -0.13, "r²SCAN+rVV10": -0.07, "optB88-vdW": -0.09, "RPBE": -0.08, "range": "0.06 eV, of values near zero (0.06 eV without RPBE)", "signs": "agree"}, "in_rev-vdW-DF2": {"bonded": "H to 1 Si and 1 Ti", "bonded_on_the_clean_face": "H to 1 Si and 1 Ti", "bonds_to_the_slab_Å": {"H1–Si(s)": [1.61], "H1–Ti(s)": [1.89]}, "bader_charge_e": -0.62, "work_function_eV": {"the_layer_alone": 5.2, "with_it": 5.23}, "wavenumbers_cm-1": "635 1231 1436", "to_the_nearest_spectators_Å": ["H1–Br(l) 2.96", "H1–Br(l) 2.97", "H1–Br(l) 2.99"], "structure_Å": "H1 0.00 0.00 -0.47; Ti(s) 1.47 0.44 -1.57; Si(s) 0.20 -1.60 -0.43; Br(l) 2.33 0.90 1.10; Br(l) -2.76 0.19 0.62; Br(l) 0.51 -1.84 1.82"}, "doubts": ["Some of these results are doubtful; see the notes after them."], "notes_on_the_results": {"doubts": ["H*, with the layer, moves an atom of the slab by about 2.14 Å, so it doesn't simply lie on the face as that was cut.", "The layer itself may not last. In rev-vdW-DF2 a structure of it in which one of the slab's atoms left its site lay 0.65 eV lower, and was set aside."]}, "run_times": ["a search for a fragment's layers with the learned potential PET-MAD (96 atoms): 2,700 s on 16 vCPUs (AMD EPYC).", "anneals by molecular dynamics, and relaxations with a learned potential, and not DFT (84 atoms): 110 s on one shared H100.", "relaxations with a learned potential, and not DFT, 2 runs (84 to 85 atoms): 2 to 3 s each on one shared H100.", "rev-vdW-DF2 relaxation of a slab in our DFT code, 10 runs (84 to 85 atoms): 49 to 186 s each on 16 vCPUs (AMD EPYC, Intel Xeon).", "rev-vdW-DF2 single point on a slab in our DFT code, with a search for lower electronic states, 4 runs (84 to 85 atoms): 52 to 529 s each on 16 vCPUs (AMD EPYC, Intel Xeon).", "a search for a fragment's poses with the learned potential PET-MAD (73 atoms): 61 s on 16 vCPUs (AMD EPYC).", "a search for a fragment's poses among spectators with the learned potential PET-MAD (85 atoms): 528 s on 16 vCPUs (Intel Xeon).", "r²SCAN+rVV10 single point on a slab in our DFT code, with a search for lower electronic states, 2 runs (84 to 85 atoms): 123 to 184 s each on 16 vCPUs (AMD EPYC, Intel Xeon).", "optB88-vdW single point on a slab in our DFT code, with a search for lower electronic states, 2 runs (84 to 85 atoms): 56 to 84 s each on 16 vCPUs (AMD EPYC, Intel Xeon).", "RPBE single point on a slab in our DFT code, with a search for lower electronic states, 2 runs (84 to 85 atoms): 43 to 60 s each on 16 vCPUs (AMD EPYC).", "rev-vdW-DF2 force constants of an adsorbate by finite differences in our DFT code (85 atoms): 83 s on 16 vCPUs (AMD EPYC)."]}